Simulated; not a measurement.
{"formula": "ErPt3", "space_group": "Pm-3m", "property": "orbital make-up of the electronic states", "method": {"name": "r²SCAN, with Löwdin's projections of the states", "program": "our DFT code", "known_error": "In our tests on 61 crystals, our DFT code and VASP agreed within 0.05 eV on a centre and 1 point on a share nine times in ten, but another choice of orbitals often changes a share by 10 to 60% of itself, and typically moves a centre by 0.1 eV, or by 0.3 for an early metal's d and 0.7 for a metal's p."}, "notes": ["Our DFT code projects the states on free atoms' orbitals, made orthogonal by Löwdin's method, and our own script averages over energy, so counts and shares are approximate.", "A shell's centre is the mean energy of the middle 80% of its filled states, over all its element's atoms, and its marks are the means around their 10% and 90% points. Its count includes its share of the bonds, so a formally empty shell has one too.", "Energies are from the Fermi level, and states are counted down to −12 eV, or −17 for Er 5d. A shell may have gaps between its marks, so its centre is a mean and needn't be a level. Weight in a distant band can pull a mark far out, and the centre too.", "Densities of states are of both spins, and are converged to about 5%, except beside narrow peaks and in dips. Those at the Fermi level are averaged over about 0.1 eV, so beside a steep edge they take in its tail.", "The rest of the states lies in shells that aren't named, such as most elements' outer s, or in no orbital, as between the atoms. Most metals' empty p shells aren't projected on, so their neighbours' counts and shares take in part of that weight.", "The d shell of Er is wide enough to take in part of the neighbours' states, so its weight in the filled states and at the Fermi level can be too high.", "These states are calculated without spin–orbit coupling, which would split Pt 5d.", "The remaining notes are on the crystal's structure and ground state.", "Er is calculated as trivalent, with its 4f electrons held in the core, so their moment and levels are left out. Its PAW file is pslibrary's, regenerated with an added f projector that was set by agreement with VASP.", "The ground state's values with spin–orbit coupling are our DFT code's without it, plus the changes that VASP finds in r²SCAN, since our DFT code can't add it with our PAW files that hold 4f electrons in the core."], "structure": {"cell": {"a": 4.066}, "sites": [["Er", "1a", 0, 0, 0], ["Pt", "3c", 0, 0.5, 0.5]], "relaxed_in": "r²SCAN", "starting_structure": "a measured one from the Crystallography Open Database"}, "values": {"filled_shells": {"Er 5d": {"electrons_per_atom": 2.3, "centre_eV": -3.44, "lower_mark_eV": -5.7, "upper_mark_eV": -0.7}, "Pt 5d": {"electrons_per_atom": 9.0, "centre_eV": -3.09, "lower_mark_eV": -5.1, "upper_mark_eV": -1.0}}, "states_at_the_fermi_level_per_eV_per_atom": 0.72, "mean_states_per_eV_per_atom_in_ranges_from_the_fermi_level": {"−1.5 to 0 eV": 0.83, "−0.3 to 0 eV": 0.88, "0 to 0.3 eV": 0.51, "0 to 1.5 eV": 0.16}, "shares_at_the_fermi_level_percent": {"Pt 5d": 79, "Er 5d": 8, "the rest": 12}, "states_at_the_fermi_level_per_eV_per_atom_of_its_element": {"Er 5d": 0.24, "Pt 5d": 0.76}}, "ground_state": {"method": "r²SCAN", "program": "our DFT code", "energy_above_hull_meV_per_atom": 0, "magnetic_order_without_4f_moments": "none"}, "notes_on_the_results": {"notes": ["Within 1.5 eV of the Fermi level the density of states, per eV and atom and averaged over about 0.1 eV, is highest (1.00) at the lower end of that range. Within 1.5 eV of the Fermi level it is lowest (0.022) at +1.35 eV."]}, "run_times": {"this_property": ["Our DFT code, r²SCAN single point with density of states (4 atoms, 9×9×9 k-mesh, 16×16×16 k-mesh for the density of states): 10 s on 4 vCPUs (AMD EPYC)."]}}